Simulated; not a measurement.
{"formula": "SrNi(CN)4·5H2O", "space_group": "C2/m", "property": "effective masses", "method": {"name": "r²SCAN+rVV10 without spin–orbit coupling or phonons, as the bare bands' conductivity masses, averaged over each edge's carriers at 300 K", "program": "The DFT code and BoltzTraP2 26.3.1", "known_error": "We have no test on the edges of a gap that may lie between d levels, whose masses depend strongly on the functional."}, "notes": ["The layers lie in the ab plane.", "A carrier's mass is the harmonic mean over directions.", "The distance to the next band is the least at one k-point, among the states within 0.1 eV of the edge.", "Values are capped at 50 mₑ. A heavier mass is only rough, and the interpolation's noise can make it far too light.", "Coordinates of k are in the reciprocal axes of the conventional cell.", "The remaining notes are on the crystal's structure and ground state.", "The gap in r²SCAN+rVV10 is typically 20 to 30% too narrow, by our tests."], "caution": "Some of these results are doubtful; see the notes after them.", "structure": {"cell": {"a": 10.313, "b": 15.148, "c": 6.834, "beta": 97.14}, "sites": [["Sr", "4g", 0, 0.3716, 0], ["Ni", "2a", 0, 0, 0], ["Ni", "2c", 0, 0, 0.5], ["C", "4g", 0, 0.1208, 0], ["C", "4h", 0, 0.121, 0.5], ["C", "4i", 0.173, 0, 0.4742], ["C", "4i", 0.1732, 0, 0.9655], ["O", "4i", 0.4934, 0, 0.2514], ["O", "8j", 0.1534, 0.3193, 0.3156], ["O", "8j", 0.188, 0.3232, 0.8021], ["N", "4g", 0, 0.1975, 0], ["N", "4h", 0, 0.1978, 0.5], ["N", "4i", 0.2845, 0, 0.9508], ["N", "4i", 0.2849, 0, 0.4653], ["H", "4i", 0.4165, 0, 0.3229], ["H", "4i", 0.4297, 0, 0.6496], ["H", "8j", 0.1024, 0.2789, 0.3889], ["H", "8j", 0.1902, 0.3619, 0.4124], ["H", "8j", 0.2157, 0.2641, 0.7694], ["H", "8j", 0.2693, 0.3534, 0.8428]], "relaxed_in": "r²SCAN+rVV10", "starting_structure": "a measured one from the Crystallography Open Database"}, "values": {"electron_mass_mₑ": 1.0, "electron_masses_by_direction_mₑ": {"at 3° from c": 0.45, "at 3° from the normal to the bc plane": 1.3, "along b": "over 50"}, "electron_mass_within_layers_mₑ": 2.6, "electron_density_of_states_mass_mₑ": 2.4, "effective_density_of_conduction_states_at_300_K_per_cm3": 9.3e+19, "conduction_bottom_at": "zone-boundary point k = (0, 1, 0)", "distance_to_the_next_conduction_band_eV": 1.23, "hole_mass_mₑ": 2.7, "hole_masses_by_direction_mₑ": {"along c": 0.91, "normal to the bc plane": "over 50", "along b": "over 50"}, "hole_mass_within_layers_mₑ": "over 50", "hole_density_of_states_mass_mₑ": 7.5, "effective_density_of_valence_states_at_300_K_per_cm3": 5.2e+20, "valence_top_at": "Γ", "distance_to_the_next_valence_band_eV": 0.7}, "ground_state": {"method": "r²SCAN+rVV10", "program": "dft", "energy_above_hull_meV_per_atom": 178, "magnetic_order": "none"}, "notes_on_the_results": {"notes": ["Electrons, whose edge lies at the zone-boundary point k = (0, 1, 0): 0.45 mₑ at 3° from c, 1.33 at 3° from the normal to the bc plane and 870 along b, with a harmonic mean of 1.01. Within the layers the mass runs from 1.32 mₑ along a to 870 along b, with a harmonic mean of 2.63, or 2.57 with the heavier counted as 50. Their density-of-states mass, with all bands and valleys, is 2.40 mₑ. At the edge's own wavevector, the next band lies 1.31 eV higher. Among the states within 0.1 eV of the edge, that vertical distance falls to about 1.23 eV.", "The valence band comes within 0.02 eV of its top at the zone-boundary point k = (0, 1, 0) too.", "Holes, whose edge lies at Γ: 0.91 mₑ along c, 1600 normal to the bc plane and 25000 along b, with a harmonic mean of 2.72. Within the layers the mass runs from 57 mₑ along a to 26000 along b, with a harmonic mean of 110. Their band comes within 0.02 eV of that edge at the zone-boundary point k = (0, 1, 0), where the gap counts as direct. Their density-of-states mass, with all bands and valleys, is 7.52 mₑ. At the edge's own wavevector, the next band lies 0.78 eV lower. Among the states within 0.1 eV of the edge, that vertical distance falls to about 0.70 eV.", "The gap of these bands, 2.12 eV, is well under HSE06's with spin–orbit coupling, 3.76, but HSE06 can overstate the gaps of such compounds, so either may be the nearer.", "The remaining notes are on the crystal's structure and ground state.", "Its volume ends 5% smaller than in the measured structure from which it began. The calculation leaves out thermal and zero-point expansion."]}, "run_times": {"this_property": ["r²SCAN+rVV10 single point with band energies, 5 runs (50 atoms, 24 k-points): from 18 s (bands at 33 k-points) to 64 s (bands at 320 k-points) on 16 vCPUs (AMD EPYC), summing to 3.6 min.", "BoltzTraP2, band interpolation and Boltzmann transport (50 atoms, 2 bands, 460 irreducible k-points): 4 s on 4 vCPUs (AMD EPYC).", "Together these used 58 vCPU-minutes."]}}